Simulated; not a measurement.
{"film": "amorphous In–Ga–Zn oxide (In:Ga:Zn = 4:2:3)", "defect": "two H in an oxygen vacancy", "method": "Plane-wave PAW DFT in VASP 6.6.1, with the potentials In_d, Ga_d_GW, Zn, O and H, at 450 eV, in a periodic amorphous cell of about 72 metal atoms, made self-consistent at the one k-point (¼, ¼, ¼). Each run begins with a rough one in PBEsol, which in a charged cell gives a BRMIX warning, as it starts from neutral atoms. Every run is a single point at a structure that r²SCAN relaxed in our DFT code, in a cell that a learned potential had quenched. A defect's structure is a minimum from a search about one site. It needn't be the lowest there, nor its charge the stable one. The cell has one defect for about 100 O, and a uniform background cancels any charge. Its O are matched to the perfect film's by the least movement, which also names any vacant site, and a distance from the defect is from the nearest of that site and its H. r²SCAN and LAK are meta-GGAs, and HSE06 is a screened hybrid. A quadrupole coupling, as NMR sees it, is C_Q = eQV_zz/h, where V_zz is the largest principal value in size of the electric field gradient at the nucleus, with the atoms at rest and no spin. η is that tensor's asymmetry, from 0 to 1, and near 1 the sign of C_Q means little. Q is 2.85783 for ²H, −25.58 for ¹⁷O, 772 for ¹¹⁵In, 107 for ⁷¹Ga and 122 for ⁶⁷Zn, in mb (Pyykkö, Mol. Phys. 116, 1328, 2018), the last good to 8%. The cores are frozen, so their polarisation is left out. The atoms described are any H, any hydroxyl's O, the nearest metal to any H on metal and, where electrons are trapped, the nearby metal or pair of metals whose spheres gain most s electrons in r²SCAN. Beside an H, those must also match the metals that hold the electrons in our DFT code. If that leaves no O or no metal, the most changed one is added, which is that within 4 Å whose 1s level the defect moves most, up or down. In, Ga and Zn count as bonded to O within 2.65, 2.35 and 2.5 Å, and to H within 2.45, 2.2 and 2.25, and H to O within 1.3. Sites with no such form, which can be most of them, give no value. Two sites that lead to one form count once, and a quantity is over those that have it in all its methods.", "film's_making": "The film is modelled by 6 cubic, periodic and stoichiometric cells of 168 atoms, with no surface and no hydrogen of their own. A learned potential cooled each from a melt, at 10 K/ps from 1,900 to 700 K, at no pressure. 2 more of this film's cells were dropped for beginning to crystallise. r²SCAN relaxed the cells to zero pressure, though a cube keeps a shear stress of about 1 GPa, and aged them: it put a vacancy (neutral, and +2) or a proton at each O, or a hydride beside each metal atom, relaxed, undid that and relaxed again, and kept any form that was over 0.04 eV lower with no O–O or metal–metal bond. A wider search can still find lower ones. A sputtered or ALD film isn't made so, and its structure may differ.", "known_errors": "Against PySCF's r²SCAN with all electrons in 11 small molecules, the gradients at In, Ga and Zn were on average 10 to 12% too small with the usual potentials, and 2 to 4% with semicore ones, which free the next s and p shells. With either they were about 4% too small at O, and 3% too large at H. In four cells of amorphous InGaZnO₄, semicore potentials raised In's by 10%, Ga's by 9% and Zn's by 4%. No value here is corrected for that. In five defects' cells with the usual potentials, a cutoff of 600 eV or four k-points moved an element's in r²SCAN by under 1% on average. No larger cell was tried, and no second code has repeated a film.", "lab_check": "Against seven measured couplings of Zn, Ga and O in crystalline oxides and hydroxides, r²SCAN's median miss was 20%, which misses our bar of 15%, LAK's 20% and HSE06's 18%. r²SCAN's were 20 to 26% too small at three Ga, 43% at the one Zn, and up to 17% too large at three O. With semicore potentials, which we tried afterwards, its median miss was 18%. We found none at In or H, or in a film.", "summary_of": "Quadrupole couplings", "density_g/cm³": 6.04, "cells": 6, "the size of ²H's C_Q at a hydroxyl's H at charge +2, in MHz": {"values": 6, "mean": {"r²SCAN": 0.241, "LAK": 0.24, "HSE06": 0.242}, "standard_deviation": {"r²SCAN": 0.065, "LAK": 0.068, "HSE06": 0.066}, "least": {"r²SCAN": 0.125, "LAK": 0.12, "HSE06": 0.124}, "most": {"r²SCAN": 0.29, "LAK": 0.291, "HSE06": 0.292}}, "the size of ²H's C_Q at an H on metal at charge +2, in MHz": {"values": 6, "mean": {"r²SCAN": 0.05, "LAK": 0.052, "HSE06": 0.051}, "standard_deviation": {"r²SCAN": 0.02, "LAK": 0.021, "HSE06": 0.02}, "least": {"r²SCAN": 0.026, "LAK": 0.027, "HSE06": 0.028}, "most": {"r²SCAN": 0.073, "LAK": 0.076, "HSE06": 0.073}}, "the size of ²H's C_Q at an H on metal at charge 0, in MHz": {"values": 12, "mean": {"r²SCAN": 0.06, "LAK": 0.062, "HSE06": 0.061}, "standard_deviation": {"r²SCAN": 0.019, "LAK": 0.02, "HSE06": 0.019}, "least": {"r²SCAN": 0.033, "LAK": 0.035, "HSE06": 0.034}, "most": {"r²SCAN": 0.093, "LAK": 0.097, "HSE06": 0.095}}, "the size of ¹¹⁵In's C_Q at the nearest metal to an H on metal at charge +2, in MHz": {"values": 4, "mean": {"r²SCAN": 265, "LAK": 263, "HSE06": 279}, "standard_deviation": {"r²SCAN": 72, "LAK": 71, "HSE06": 75}, "least": {"r²SCAN": 195, "LAK": 191, "HSE06": 204}, "most": {"r²SCAN": 346, "LAK": 343, "HSE06": 361}}, "the size of ¹¹⁵In's C_Q at the nearest metal to an H on metal at charge 0, in MHz": {"values": 8, "mean": {"r²SCAN": 219, "LAK": 218, "HSE06": 227}, "standard_deviation": {"r²SCAN": 80, "LAK": 80, "HSE06": 84}, "least": {"r²SCAN": 76, "LAK": 74, "HSE06": 77}, "most": {"r²SCAN": 305, "LAK": 300, "HSE06": 319}}, "the size of ¹⁷O's C_Q at a hydroxyl's O at charge +2, in MHz": {"values": 6, "mean": {"r²SCAN": 5.18, "LAK": 5.47, "HSE06": 5.19}, "standard_deviation": {"r²SCAN": 1.58, "LAK": 1.57, "HSE06": 1.58}, "least": {"r²SCAN": 2.47, "LAK": 2.73, "HSE06": 2.51}, "most": {"r²SCAN": 6.63, "LAK": 6.85, "HSE06": 6.71}}, "the size of ¹⁷O's C_Q at the most changed O within 4 Å at charge 0, in MHz": {"values": 6, "mean": {"r²SCAN": 3.66, "LAK": 3.42, "HSE06": 3.83}, "standard_deviation": {"r²SCAN": 1.85, "LAK": 1.69, "HSE06": 1.93}, "least": {"r²SCAN": 1.6, "LAK": 1.55, "HSE06": 1.69}, "most": {"r²SCAN": 5.58, "LAK": 5.17, "HSE06": 5.9}}}